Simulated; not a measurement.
{"formula": "C17H12FNO3", "space_group": "P2_1", "property": "relaxed structure and formation energy", "method": {"name": "r²SCAN+rVV10", "program": "dft", "known_error": "On molecular and organic crystals with hydrogen in our tests, none with a Hubbard U, it put 14 formation energies 0.1 eV per atom below their measured enthalpies, and made volumes 5% too small, on average. Its competing phases and elements may have used any of our builds. Put on one zero, their energies agreed within 0.13 meV per atom in nine of ten, but about one magnetic run in fifty ended in another state."}, "notes": ["The hull is built from a list of measured and predicted phases of these elements, in the same method. Most of those were relaxed by a learned potential and then loosely by DFT, which in a few left the potential's cell as it was.", "The formation energy leaves out zero-point energy, which matters with so much hydrogen.", "The cohesive energy is relative to free atoms, and not to free molecules.", "An organic compound can lie far above the hull and still keep, since its bonds change only over high barriers.", "The groups are judged by their atoms' distances, and leave out bonds to metals.", "A label such as C1 counts that element's sites, in the structure's order.", "The formation energy is relative to graphite, H₂ molecules, O₂ molecules, N₂ molecules and F₂ molecules.", "Our list of phases has no other structure of this formula, so none was compared.", "In a crystal of molecules, the gap in r²SCAN+rVV10 was typically 35 to 45% narrower than by G₀W₀ in our tests."], "values": {"formation_energy_eV_per_atom": -0.218, "energy_above_hull_meV_per_atom": 254, "cohesive_energy_eV_per_atom": 5.32, "band_gap_eV": 2.96, "gap_is_direct": false, "least_direct_gap_eV": 3.04, "density_g_per_cm3": 1.55, "volume_Å3_per_atom": 9.36, "magnetic_order": "none", "covalent_groups_of_non_metals_per_formula_unit": {"C17H12FNO3": 1}, "dimensions_of_bonding": 0, "is_polar": true, "nearest_neighbours_Å": {"C–H": 1.08, "C–O": 1.2, "C–N": 1.32, "C–F": 1.35, "C–C": 1.36}, "neighbours": {"C1": "1 F at 1.35 Å and 2 C at 1.38 Å", "C2, C3, C4, C6, C7, C8, C9, C11 and C12": "1 H at 1.08 Å and 2 C at 1.36 to 1.42 Å (C–C–C 118 to 121°)", "C5 and C16": "3 C at 1.40 to 1.48 Å", "C10 and C15": "1 N at 1.32 to 1.36 Å and 2 C at 1.41 to 1.48 Å", "C13": "2 C at 1.36 and 1.41 Å and 1 O at 1.38 Å", "C14": "3 H at 1.09 Å and 1 O at 1.44 Å", "C17": "3 O (1 at 1.20, 1 at 1.33 and 1 at 1.35 Å)", "H1, H2, H3, H4, H5, H6, H7, H8, H9, H10, H11 and H12": "1 C at 1.08 to 1.09 Å", "O1": "1 C at 1.20 Å", "O2 and O3": "2 C at 1.33 to 1.44 Å (115 to 119° apart)", "N": "2 C at 1.32 and 1.36 Å (118° apart)", "F": "1 C at 1.35 Å"}, "lowest_mixture_of_other_formulas": [{"formula": "C", "share_of_atoms": 0.485}, {"formula": "H2O", "space_group": "R-3", "share_of_atoms": 0.265, "formation_energy_eV_per_atom": -1.067, "structure_is_from": "the Materials Project"}, {"formula": "NH4F", "space_group": "P-43m", "share_of_atoms": 0.176, "formation_energy_eV_per_atom": -0.962, "structure_is_from": "our own calculations"}, {"formula": "CH4", "space_group": "I-43m", "share_of_atoms": 0.073, "formation_energy_eV_per_atom": -0.258, "structure_is_from": "the Materials Project"}], "energy_above_that_mixture_meV_per_atom": 254}, "structure": {"cell": {"a": 3.678, "b": 19.624, "c": 8.827, "beta": 91.51}, "sites": [["C", "2a", 0.0282, 0, 0.3055], ["C", "2a", 0.0155, 0.5091, 0.8492], ["C", "2a", 0.0924, 0.957, 0.056], ["C", "2a", 0.1757, 0.9415, 0.3688], ["C", "2a", 0.242, 0.8968, 0.1149], ["C", "2a", 0.2065, 0.2739, 0.4621], ["C", "2a", 0.2195, 0.2046, 0.4209], ["C", "2a", 0.282, 0.8899, 0.2721], ["C", "2a", 0.3362, 0.7732, 0.0652], ["C", "2a", 0.3537, 0.8415, 0.0131], ["C", "2a", 0.3112, 0.3239, 0.3637], ["C", "2a", 0.3363, 0.1863, 0.2803], ["C", "2a", 0.4369, 0.7225, 0.9696], ["C", "2a", 0.4081, 0.0334, 0.7127], ["C", "2a", 0.4351, 0.3071, 0.2182], ["C", "2a", 0.4434, 0.2367, 0.1771], ["C", "2a", 0.4472, 0.1318, 0.8604], ["H", "2a", 0.0523, 0.9616, 0.9347], ["H", "2a", 0.1392, 0.5553, 0.8935], ["H", "2a", 0.1098, 0.2874, 0.5732], ["H", "2a", 0.1358, 0.1663, 0.5008], ["H", "2a", 0.2059, 0.9364, 0.4907], ["H", "2a", 0.1143, 0.039, 0.7062], ["H", "2a", 0.2319, 0.7609, 0.1751], ["H", "2a", 0.2985, 0.3774, 0.3943], ["H", "2a", 0.405, 0.8445, 0.3205], ["H", "2a", 0.3481, 0.1332, 0.2474], ["H", "2a", 0.4739, 0.5549, 0.3887], ["H", "2a", 0.4829, 0.9801, 0.729], ["O", "2a", 0.2496, 0.1635, 0.7757], ["O", "2a", 0.4024, 0.6543, 0.0072], ["O", "2a", 0.4476, 0.5676, 0.1542], ["N", "2a", 0.4623, 0.8579, 0.876], ["F", "2a", 0.0816, 0.5503, 0.601]], "relaxed_in": "r²SCAN+rVV10", "before_relaxation": {"source": "a measured one from the Crystallography Open Database", "space_group": "P2_1", "cell": {"a": 3.827, "b": 19.954, "c": 8.956, "beta": 90.67}, "sites": [["C", "2a", 0.0153, 0, 0.304], ["C", "2a", 0.0286, 0.5083, 0.8461], ["C", "2a", 0.0706, 0.9568, 0.0614], ["C", "2a", 0.1533, 0.9433, 0.3647], ["C", "2a", 0.2128, 0.898, 0.1183], ["C", "2a", 0.238, 0.2779, 0.4483], ["C", "2a", 0.2452, 0.2103, 0.408], ["C", "2a", 0.2526, 0.8926, 0.2706], ["C", "2a", 0.3015, 0.776, 0.0671], ["C", "2a", 0.3205, 0.8431, 0.0173], ["C", "2a", 0.3433, 0.3265, 0.3521], ["C", "2a", 0.3592, 0.192, 0.2711], ["C", "2a", 0.406, 0.7272, 0.9746], ["C", "2a", 0.4297, 0.0406, 0.7156], ["C", "2a", 0.4642, 0.3095, 0.2096], ["C", "2a", 0.4702, 0.2409, 0.169], ["C", "2a", 0.4775, 0.1379, 0.8589], ["H", "2a", 0.0417, 0.9614, 0.9587], ["H", "2a", 0.1229, 0.5476, 0.8849], ["H", "2a", 0.16, 0.2899, 0.5425], ["H", "2a", 0.1718, 0.1777, 0.4751], ["H", "2a", 0.18, 0.939, 0.4676], ["H", "2a", 0.1839, 0.0495, 0.7063], ["H", "2a", 0.2186, 0.7659, 0.1616], ["H", "2a", 0.3349, 0.3712, 0.3809], ["H", "2a", 0.3488, 0.8537, 0.3108], ["H", "2a", 0.364, 0.147, 0.2446], ["H", "2a", 0.4534, 0.5566, 0.3717], ["H", "2a", 0.4664, 0.9932, 0.7254], ["O", "2a", 0.3048, 0.1697, 0.7754], ["O", "2a", 0.3765, 0.6593, 0.0119], ["O", "2a", 0.4318, 0.5743, 0.1541], ["N", "2a", 0.4315, 0.86, 0.8833], ["F", "2a", 0.084, 0.5506, 0.6038]]}}, "measured": ["Measured at an unlisted temperature: a = 3.827 Å, b = 19.954 Å, c = 8.956 Å and β = 90.67° (Journal of Organic Chemistry, 2013; COD 4028597). The relaxed volume is 6.9% smaller. In the measured cell, the relaxed fractional coordinates put every atom but H within 0.22 Å of its measured place, and every H within 0.34 Å. A measured place of H is often rough, above all where it was found with X-rays, which hardly see H and put it too near the atom that it is bonded to."], "notes_on_the_results": {"notes": ["DFT reaches this structure both by itself and after a learned potential has taken the relaxation's first steps. No distortion of lower symmetry was looked for, except any that an order of spins or orbitals brings, so the crystal may be unstable against one.", "Its volume ends 7% smaller than in the measured structure from which it began. The calculation leaves out thermal and zero-point expansion.", "The strongest bonds, judged by their lengths, form separate C₁₇H₁₂O₃NF groups, and the shortest contact between those is H–H at 2.29 Å. Between atoms other than H it is O–O at 3.11 Å.", "The NH₄F in the mixture lies 11 meV per atom below a measured form, which is in space group P6_3mc (COD 2107259).", "No moments survive from a start with parallel spins.", "The band gap is indirect, from Γ to the zone-boundary point k = (0.5, 0, 0). The least direct gap lies at Γ. Here k is in the reciprocal axes of the conventional cell."]}, "run_times": {"relaxation_and_ground_state": ["The learned potential PET-MAD, first guess at the structure, which DFT may not use (68 atoms): 46 s on 4 vCPUs (AMD EPYC).", "r²SCAN+rVV10 single point, 2 runs (68 atoms, 16 k-points, spin-polarised): 17 to 18 s each on 16 vCPUs (AMD EPYC).", "r²SCAN+rVV10 relaxation, 5 runs (68 atoms): from 12 s (16 k-points, 2 steps) to 69 s (16 k-points, 13 steps) on 16 vCPUs, summing to 2.6 min.", "r²SCAN+rVV10 single point with band energies, 2 runs (68 atoms, 16 k-points): 16 s (bands at 10 k-points) and 18 s (bands at 40 k-points) on 16 vCPUs.", "Together these used 63 vCPU-minutes."]}}